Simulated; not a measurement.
{"formula": "C15H10BrFO3S", "space_group": "P-1", "property": "Bader charges", "method": {"name": "r²SCAN+rVV10, with Bader's analysis of the density", "program": "our DFT code", "known_error": "In our tests on over 100 crystals, our DFT code's and VASP's mean charges of an element differed by 0.01 e in the median, and by about 0.3 e at most, in perchlorates, where our DFT code's match a calculation with all the electrons."}, "notes": ["Sites are numbered by element in the order of the structure's list, and are given only where an element's atoms differ by 0.05 e or more.", "A Bader charge is not an oxidation state: in a salt it's usually smaller, and in an alloy it also counts how the atoms share the space.", "Our own script averages the atoms' charges, and gives any maximum of the density on a bond between two like atoms of a non-metal or metalloid to those atoms.", "The remaining notes are on the crystal's structure and ground state.", "In a crystal of molecules, the gap in r²SCAN+rVV10 was typically 35 to 45% narrower than by G₀W₀ in our tests."], "values": {"mean_charges_e": {"C": 0.07, "H": 0.09, "O": -1.3, "S": 2.7, "Br": -0.09, "F": -0.69}, "charges_of_unlike_sites_e": {"C1": 0.49, "C2": 0.04, "C3": 0.03, "C4": 0.03, "C5": 0.02, "C6": 0.44, "C7": -0.11, "C8": -0.02, "C9": 0.01, "C10": 0.5, "C11": 0.0, "C12": 0.0, "C13": 0.04, "C14": -0.21, "C15": -0.18, "O1": -1.15, "O2": -1.38, "O3": -1.38}, "mean_basin_volumes_Å3": {"C": 10.1, "H": 6.1, "O": 16.7, "S": 6.7, "Br": 35.8, "F": 15.9}}, "structure": {"cell": {"a": 7.402, "b": 8.865, "c": 11.389, "alpha": 70.3, "beta": 78.04, "gamma": 68.85}, "sites": [["C", "2i", 0.0911, 0.3364, 0.394], ["C", "2i", 0.1178, 0.1794, 0.9345], ["C", "2i", 0.1177, 0.3842, 0.2641], ["C", "2i", 0.1245, 0.1313, 0.8291], ["C", "2i", 0.1966, 0.3644, 0.4672], ["C", "2i", 0.2193, 0.0577, 0.0311], ["C", "2i", 0.2326, 0.9673, 0.8248], ["C", "2i", 0.2574, 0.4633, 0.2051], ["C", "2i", 0.3275, 0.8927, 0.0282], ["C", "2i", 0.3319, 0.9278, 0.2157], ["C", "2i", 0.3314, 0.4477, 0.4075], ["C", "2i", 0.3444, 0.923, 0.3443], ["C", "2i", 0.3364, 0.8452, 0.9216], ["C", "2i", 0.3621, 0.4956, 0.2774], ["C", "2i", 0.4003, 0.811, 0.1497], ["H", "2i", 0.0363, 0.3055, 0.9409], ["H", "2i", 0.0313, 0.3585, 0.2119], ["H", "2i", 0.0439, 0.2208, 0.7515], ["H", "2i", 0.1729, 0.3242, 0.5683], ["H", "2i", 0.1976, 0.9551, 0.3924], ["H", "2i", 0.2853, 0.4981, 0.1038], ["H", "2i", 0.4096, 1.0163, 0.3431], ["H", "2i", 0.4125, 0.474, 0.4626], ["H", "2i", 0.4157, 0.7186, 0.9157], ["H", "2i", 0.4313, 0.7987, 0.3955], ["O", "2i", 0.2241, 0.0783, 0.1439], ["O", "2i", 0.3507, 0.4185, 0.6986], ["O", "2i", 0.365, 0.4563, 0.9038], ["S", "2i", 0.463, 0.4002, 0.7951], ["Br", "2i", 0.2328, 0.9064, 0.6796], ["F", "2i", 0.0433, 0.7404, 0.5478]], "relaxed_in": "r²SCAN+rVV10", "starting_structure": "a measured one from the Crystallography Open Database"}, "ground_state": {"method": "r²SCAN+rVV10", "program": "our DFT code", "energy_above_hull_meV_per_atom": 278, "magnetic_order": "none"}, "notes_on_the_results": {"notes": ["The remaining notes are on the crystal's structure and ground state.", "Its volume ends 5% smaller than in the measured structure from which it began. The calculation leaves out thermal and zero-point expansion."]}, "run_times": {"this_property": ["Our DFT code, r²SCAN+rVV10 single point with Bader charges (62 atoms, 60 k-points): 64 s on 16 vCPUs (Intel Xeon)."]}}